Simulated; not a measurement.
{"formula": "CuH", "space_group": "P6_3mc", "property": "phonon spectrum", "method": {"name": "harmonic phonons by finite displacements in r²SCAN", "program": "The DFT code for the forces and phonopy 4.13 for the interpolation, with our own scripts for the force constants and sums", "known_error": "In our tests of r²SCAN on insulators without moments, the highest optical frequency at Γ, without any longitudinal shift, was typically 1.3% from the measured one (91 crystals) and the entropy at 298 K 1.2% (62), with nine in ten within about 6 and 4%, but one soft polar mode was 30% too low."}, "notes": ["The force constants are from frozen waves at 8 distinct wavevectors, on a superlattice that is at least 9 Å across.", "The LO–TO splitting is from Born charges and ε∞ found by perturbation theory with r²SCAN.", "On a superlattice under 10 Å across the displacements may be off by 5% or more, since it has few of the long waves on which they rest.", "The sums over the modes are given whether or not the crystal survives to each temperature, and leave out anharmonicity and thermal expansion.", "An instability between the calculated wavevectors could be missed, as could a weak one to a uniform strain.", "The Debye temperature is that of a Debye spectrum with the same mean frequency, and can lie far from the usual one, which rests on the sound waves.", "The dispersion's lines are in the reciprocal axes of the conventional cell, and run from Γ up to the wave that doubles the primitive cell. A point with * is interpolated, which is least sure for the lowest branches, and can make a real mode imaginary. At ζ = 0 the longitudinal modes have their shift for that direction. On a superlattice under 10 Å across, a low mode with * can be off by half or more, as one was in our test of HfVGe."], "caution": "The crystal's structure or ground state is in some doubt; see the notes after the results.", "values": {"has_imaginary_modes": false, "highest_frequency_cm-1": 1200, "optical_frequencies_at_gamma_cm-1": [91, 91, 149, 914, 975, 975, 1100, 1100, 1174], "frequencies_at_zone_boundary_cm-1": {"M": [43, 63, 82, 88, 153, 174, 1010, 1080, 1105, 1150, 1174, 1186], "A": [70, 70, 70, 70, 124, 124, 1047, 1047, 1047, 1047, 1099, 1099], "L": [80, 80, 81, 81, 165, 165, 1082, 1082, 1112, 1112, 1199, 1199]}, "dispersion_cm-1": {"(ζ, 0, 0)": {"ζ = 0": [0, 0, 0, 91, 91, 149, 914, 975, 1013, 1100, 1100, 1174], "ζ = 1/8*": [34, 38, 74, 79, 90, 157, 927, 992, 1040, 1104, 1111, 1166], "ζ = 1/4": [51, 56, 65, 87, 126, 167, 960, 1026, 1098, 1124, 1140, 1146], "ζ = 3/8*": [41, 64, 79, 87, 147, 173, 994, 1062, 1118, 1143, 1152, 1173], "ζ = 1/2": [43, 63, 82, 88, 153, 174, 1010, 1080, 1105, 1150, 1174, 1186]}, "(ζ, ζ, 0)": {"ζ = 0": [0, 0, 0, 91, 91, 149, 914, 975, 1013, 1100, 1100, 1174], "ζ = 1/6*": [51, 60, 64, 80, 139, 170, 973, 1048, 1093, 1136, 1144, 1148], "ζ = 1/4": [56, 59, 60, 69, 162, 174, 1016, 1088, 1106, 1129, 1168, 1170], "ζ = 1/3*": [40, 52, 66, 66, 172, 172, 1056, 1056, 1133, 1148, 1148, 1170], "ζ = 1/2": [43, 63, 82, 88, 153, 174, 1010, 1080, 1105, 1150, 1174, 1186]}, "(0, 0, ζ)": {"ζ = 0": [0, 0, 0, 91, 91, 149, 958, 975, 975, 1100, 1100, 1174], "ζ = 1/8*": [21, 21, 41, 90, 90, 148, 972, 981, 981, 1096, 1096, 1170], "ζ = 1/4*": [40, 40, 77, 86, 86, 144, 998, 998, 1007, 1086, 1086, 1158], "ζ = 3/8*": [57, 57, 79, 79, 104, 137, 1022, 1022, 1054, 1070, 1070, 1135], "ζ = 1/2": [70, 70, 70, 70, 124, 124, 1047, 1047, 1047, 1047, 1099, 1099]}}, "density_of_states": {"bin_width_cm-1": 100, "percent_of_modes": [34, 16, 0, 0, 0, 0, 0, 0, 0, 2, 19, 28, 0]}, "mean_frequency_cm-1": 601, "mean_frequency_by_element_cm-1": {"Cu": 104, "H": 1098}, "debye_temperature_of_the_mean_frequency_K": 1154, "widest_gap_cm-1": 739, "branch_groups": [{"branches": 6, "range_cm-1": [0, 175], "kinetic_energy_percent": {"Cu": 99}}, {"branches": 6, "range_cm-1": [914, 1200], "kinetic_energy_percent": {"H": 99}}], "zero_point_energy_meV_per_atom": 111.8, "vibrational_free_energy_meV_per_atom": {"50 K": 111, "100 K": 107, "200 K": 92, "298 K": 70, "600 K": -23, "1000 K": -194}, "vibrational_entropy_J_per_K_mol_atoms": {"50 K": 4.5, "100 K": 10.6, "200 K": 18.5, "298 K": 23.7, "600 K": 35.3, "1000 K": 46.2}, "isochoric_heat_capacity_J_per_K_mol_atoms": {"50 K": 7.1, "100 K": 10.4, "200 K": 12.2, "298 K": 14.0, "600 K": 19.6, "1000 K": 22.6}, "isochoric_specific_heat_at_298_K_J_per_g_K": 0.432, "mean_on_site_force_constant_N_per_m": {"Cu": 73, "H": 72}, "rms_displacement_along_one_axis_at_298_K_Å": {"Cu": 0.144, "H": 0.167}, "rms_displacement_along_one_axis_at_0_K_Å": {"Cu": 0.057, "H": 0.13}, "rms_displacement_by_axis_at_298_K_Å": {"Cu": {"c": 0.146, "perpendicular to c": 0.143}, "H": {"c": 0.174, "perpendicular to c": 0.164}}}, "structure": {"cell": {"a": 2.83, "c": 4.539}, "sites": [["Cu", "2b", "1/3", "2/3", 0], ["H", "2b", "1/3", "2/3", 0.3802]], "relaxed_in": "r²SCAN", "starting_structure": "a measured one from the Crystallography Open Database"}, "ground_state": {"method": "r²SCAN", "program": "dft", "energy_above_hull_meV_per_atom": 116, "magnetic_order": "none"}, "notes_on_the_results": {"notes": ["The optical frequencies at Γ are without the shift of the longitudinal modes, which takes none above the highest.", "The zone's boundary is listed only where a wave doubles the cell. The softest mode there has 99% of its kinetic energy on Cu. Cu moves furthest.", "The remaining notes are on the crystal's structure and ground state.", "Its volume ends 6% smaller than in the measured structure from which it began, which is beyond the usual error.", "Learned potentials relaxed some other structures of this formula and put them higher, and DFT didn't calculate them, so one may still be lower.", "At its size, the gap in r²SCAN is typically 20 to 40% too narrow, by our tests, and can be under half the real one."]}, "run_times": {"this_property": ["r²SCAN single point, 5 runs (4 atoms, 2,560 k-points): 10 to 30 s each on 4 vCPUs (AMD EPYC), summing to 2.1 min.", "r²SCAN single point, 24 runs: from 7 s (8 atoms, 1,280 k-points) to 31 s (16 atoms, 640 k-points) on 16 vCPUs (AMD EPYC), summing to 7.6 min.", "r²SCAN DFPT permittivity and Born charges with their ground state (4 atoms, 600 k-points, 2,560-point k-mesh for the density and further k-points of its own for the field's response): 55 s on 4 vCPUs (AMD EPYC).", "phonopy, phonon spectrum and thermal properties from given force constants (4 atoms): 2 s on 4 vCPUs (AMD EPYC).", "phonopy, phonon density of states from given force constants (4 atoms): 3 s on 4 vCPUs (AMD EPYC).", "phonopy, phonon dispersion from given force constants (4 atoms): 2 s on 4 vCPUs (AMD EPYC).", "Together these used 2.2 vCPU-hours."]}}